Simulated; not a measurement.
{"formula": "CaSO4", "space_group": "Cmcm", "property": "orbital make-up of the electronic states", "method": {"name": "r²SCAN, with Löwdin's projections of the states", "program": "our DFT code", "known_error": "In our tests on 61 crystals, our DFT code and VASP agreed within 0.05 eV on a centre and 1 point on a share nine times in ten, but another choice of orbitals often changes a share by 10 to 60% of itself, and typically moves a centre by 0.1 eV, or by 0.3 for an early metal's d and 0.7 for a metal's p."}, "notes": ["Our DFT code projects the states on free atoms' orbitals, made orthogonal by Löwdin's method, and our own script averages over energy, so counts and shares are approximate.", "A shell's centre is the mean energy of the middle 80% of its filled states, over all its element's atoms, and its marks are the means around their 10% and 90% points. Its count includes its share of the bonds, so a formally empty shell has one too.", "What a shell has below the lowest energy that is counted, as in the 2s bands of N, O and F, is left out, so its count can be short.", "Energies are from the valence-band top, and states are counted down to −12 eV. A shell may have gaps between its marks, so its centre is a mean and needn't be a level. Weight in a distant band can pull a mark far out, and the centre too.", "The shares of the highest filled and the lowest empty state are means over any states that are degenerate with them. Those within 0.3 eV can differ, since a flatter band nearby can outweigh that state.", "The empty d shell of Ca is projected on for the shares, and not for the counts.", "The d shell of Ca is wide enough to take in part of the neighbours' states, so its weight in the filled states can be too high.", "The remaining notes are on the crystal's structure and ground state.", "The gap in r²SCAN is typically 20 to 30% too narrow, by our tests."], "caution": "Some of these results are doubtful; see the notes after them.", "values": {"filled_shells": {"S 3p": {"electrons_per_atom": 1.2, "centre_eV": -6.09, "lower_mark_eV": -6.5, "upper_mark_eV": -4.2}, "O 2p": {"electrons_per_atom": 5.0, "centre_eV": -2.78, "lower_mark_eV": -6.6, "upper_mark_eV": -0.5}}, "shares_within_0.3_eV_of_the_valence_band_top_percent": {"O 2p": 99, "Ca 3d": 1, "the rest": 1}, "shares_within_0.3_eV_of_the_conduction_band_bottom_percent": {"O 2p": 5, "Ca 3d": 3, "the rest": 92}, "shares_of_the_highest_filled_state_percent": {"O 2p": 99, "the rest": 1}, "shares_of_the_lowest_empty_state_percent": {"O 2p": 3, "Ca 3d": 2, "the rest": 95}}, "structure": {"cell": {"a": 7.005, "b": 6.204, "c": 7.012}, "sites": [["Ca", "4c", 0, 0.1494, 0.25], ["S", "4c", 0, 0.6531, 0.25], ["O", "8f", 0, 0.2037, 0.5812], ["O", "8g", 0.1702, 0.5121, 0.25]], "relaxed_in": "r²SCAN", "starting_structure": "a measured one from the Crystallography Open Database"}, "ground_state": {"method": "r²SCAN", "program": "our DFT code", "energy_above_hull_meV_per_atom": 0, "magnetic_order": "none"}, "notes_on_the_results": {"notes": ["The rest of the states lies in shells that aren't named, such as most elements' outer s, or in no orbital, as between the atoms. At the conduction-band bottom it is so large that the named shells are a poor description. Most metals' empty p shells aren't projected on, so their neighbours' counts and shares take in part of that weight."]}, "run_times": {"this_property": ["Our DFT code, r²SCAN single point with density of states, 2 runs (12 atoms, 144 k-points, 1,152-point k-mesh for the density of states): 6 to 7 s each on 16 vCPUs (AMD EPYC).", "Of these, the runs added for the analysis of the shells used 1.9 vCPU-minutes.", "Of these, the runs added for the analysis of the band edges used 96 vCPU-seconds."]}}